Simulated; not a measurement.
{"material": "amorphous La₀.₇Al₀.₃O₁.₅ on 4H-SiC", "family": "amorphous insulators on GaN and silicon carbide", "design": {"channel": "4H-SiC", "host": "La", "guest": "Al", "share": 0.3, "nitrogen": 0}, "what": "one periodic stack of amorphous La₀.₇Al₀.₃O₁.₅ and 4H-SiC(0001), with two interfaces", "formula": "Al11La25C120H24O66Si120", "method": "Quenched from the melt with the learned potential PET-MAD, and partly relaxed in r²SCAN with the channel's inner planes held. The barriers use this stack's line-up, HSE06 edges for the channel, and dielectric-dependent PBE0 edges for the vibrating glass. The channel is two mirrored halves, whose backs are capped with hydrogen and face each other across a gap.", "check_against_measurements": {"summary": "Barriers for holes were compared with 18 photoemission values from three groups, mostly of simple oxides on GaN. A change of insulator within one group's values was 0.63 eV off, against 1.03 eV for predicting no change, but among the metal oxides alone it was hardly better than predicting no change. Barriers for electrons failed the same check (1.6 eV off, no better than no change), and oxynitrides, the interface's own dipole and the other properties are unchecked.", "properties": {"barrier for holes": {"bar": "missed, with an error in a change of 0.63 eV, where 0.5 was allowed and predicting no change gives 1.03", "least_change_taken_as_resolved": "0.65 eV"}}, "failed": {"barrier for electrons": "an error in a change of 1.63 eV, against a bar of 0.50 and 1.60 for predicting no change"}}, "known_limit": "Against 12 measured cases on GaN and SiC, ten of this method's conduction edges were within about 0.8 eV, as often high as low. MgO's was about 3 eV too low, and that of an oxide of Al and Ti 1.5 eV too high. So a change in the barrier for electrons between insulators was no better than predicting none.", "caveats": ["By our own rule, a cell is partly crystallised if its cations' strongest Bragg peak is over half a perfect crystal's. Glassy ones have 0.15 to 0.4 of it, and some lie between.", "The hybrid's gaps of these glasses can miss those of real films by about 2 eV either way. Silica's is 9.9 eV against a measured 8.9 (Afanas'ev and Stesmans, 2000), and MgO's barriers on GaN are 2.3 eV for holes and 0.1 for electrons, against a measured 1.2 and 2.8 (Supardan and colleagues, 2019)."], "quench_ps": 13.8, "partly_crystallised": false, "strongest_bragg_peak_of_the_cations": 0.198, "barriers_ev": {"electrons": 0.304, "holes": 2.065}, "r2scan_gap_at_one_k_point_ev": 2.705, "largest_force_left_ev_angstrom": 0.142, "structure_from_learned_potential": {"lattice_angstrom": [[9.228, 5.328, 0.0], [-9.228, 5.328, 0.0], [0.0, 0.0, 45.921]], "sites_fractional": [["Si", 0.9946, 0.5011, 0.595], ["Si", 0.1667, 0.8347, 0.5951], ["Si", 0.997, 0.0014, 0.5986], ["Si", 0.164, 0.3364, 0.5961], ["Si", 0.3311, 0.6702, 0.5985], ["Si", 0.3326, 0.169, 0.5972], ["Si", 0.4975, 0.4999, 0.5947], ["Si", 0.6646, 0.8333, 0.5983], ["Si", 0.501, 0.0031, 0.5978], ["Si", 0.6676, 0.3361, 0.5956], ["Si", 0.8316, 0.6687, 0.5959], ["Si", 0.8368, 0.1724, 0.5964], ["C", 0.1656, 0.667, 0.5829], ["C", 0.3347, 0.0037, 0.5834], ["C", 0.1648, 0.1679, 0.5839], ["C", 0.3315, 0.5039, 0.5832], ["C", 0.4987, 0.8349, 0.5843], ["C", 0.4986, 0.3331, 0.5826], ["C", 0.6649, 0.6683, 0.5832], ["C", 0.8313, 0.0004, 0.5839], ["C", 0.6664, 0.1677, 0.5835], ["C", 0.8307, 0.5029, 0.5815], ["C", 0.9993, 0.8361, 0.5835], ["C", 0.0007, 0.3373, 0.5821], ["Si", 0.1669, 0.6665, 0.5418], ["Si", 0.334, 0.0011, 0.542], ["Si", 0.166, 0.1665, 0.5423], ["Si", 0.3327, 0.5012, 0.5419], ["Si", 0.4998, 0.8336, 0.5425], ["Si", 0.4996, 0.3329, 0.5416], ["Si", 0.6664, 0.6672, 0.5418], ["Si", 0.8329, 0.9998, 0.5425], ["Si", 0.6662, 0.1662, 0.5421], ["Si", 0.8328, 0.5006, 0.5412], ["Si", 0.9997, 0.834, 0.542], ["Si", 0.0003, 0.3338, 0.5414], ["C", 0.1667, 0.5, 0.5283], ["C", 0.3333, 0.8333, 0.5283], ["C", 0.1667, 1.0, 0.5283], ["C", 0.3333, 0.3333, 0.5283], ["C", 0.5, 0.6667, 0.5283], ["C", 0.5, 0.1667, 0.5283], ["C", 0.6667, 0.5, 0.5283], ["C", 0.8333, 0.8333, 0.5283], ["C", 0.6667, 1.0, 0.5283], ["C", 0.8333, 0.3333, 0.5283], ["C", 0.0, 0.6667, 0.5283], ["C", 0.0, 0.1667, 0.5283], ["Si", 0.1667, 0.5, 0.4871], ["Si", 0.3333, 0.8333, 0.4871], ["Si", 0.1667, 1.0, 0.4871], ["Si", 0.3333, 0.3333, 0.4871], ["Si", 0.5, 0.6667, 0.4871], ["Si", 0.5, 0.1667, 0.4871], ["Si", 0.6667, 0.5, 0.4871], ["Si", 0.8333, 0.8333, 0.4871], ["Si", 0.6667, 1.0, 0.4871], ["Si", 0.8333, 0.3333, 0.4871], ["Si", 0.0, 0.6667, 0.4871], ["Si", 0.0, 0.1667, 0.4871], ["C", 0.1667, 0.6667, 0.4734], ["C", 0.3333, 0.0, 0.4734], ["C", 0.1667, 0.1667, 0.4734], ["C", 0.3333, 0.5, 0.4734], ["C", 0.5, 0.8333, 0.4734], ["C", 0.5, 0.3333, 0.4734], ["C", 0.6667, 0.6667, 0.4734], ["C", 0.8333, 0.0, 0.4734], ["C", 0.6667, 0.1667, 0.4734], ["C", 0.8333, 0.5, 0.4734], ["C", 0.0, 0.8333, 0.4734], ["C", 0.0, 0.3333, 0.4734], ["Si", 0.1667, 0.6667, 0.4323], ["Si", 0.3333, 0.0, 0.4323], ["Si", 0.1667, 0.1667, 0.4323], ["Si", 0.3333, 0.5, 0.4323], ["Si", 0.5, 0.8333, 0.4323], ["Si", 0.5, 0.3333, 0.4323], ["Si", 0.6667, 0.6667, 0.4323], ["Si", 0.8333, 0.0, 0.4323], ["Si", 0.6667, 0.1667, 0.4323], ["Si", 0.8333, 0.5, 0.4323], ["Si", 0.0, 0.8333, 0.4323], ["Si", 0.0, 0.3333, 0.4323], ["C", 1.0, 0.5, 0.4187], ["C", 0.1667, 0.8333, 0.4187], ["C", 0.0, 0.0, 0.4187], ["C", 0.1667, 0.3333, 0.4187], ["C", 0.3333, 0.6667, 0.4187], ["C", 0.3333, 0.1667, 0.4187], ["C", 0.5, 0.5, 0.4187], ["C", 0.6667, 0.8333, 0.4187], ["C", 0.5, 1.0, 0.4187], ["C", 0.6667, 0.3333, 0.4187], ["C", 0.8333, 0.6667, 0.4187], ["C", 0.8333, 0.1667, 0.4187], ["Si", 1.0, 0.5, 0.3774], ["Si", 0.1667, 0.8333, 0.3774], ["Si", 0.0, 0.0, 0.3774], ["Si", 0.1667, 0.3333, 0.3774], ["Si", 0.3333, 0.6667, 0.3774], ["Si", 0.3333, 0.1667, 0.3774], ["Si", 0.5, 0.5, 0.3774], ["Si", 0.6667, 0.8333, 0.3774], ["Si", 0.5, 1.0, 0.3774], ["Si", 0.6667, 0.3333, 0.3774], ["Si", 0.8333, 0.6667, 0.3774], ["Si", 0.8333, 0.1667, 0.3774], ["C", 0.1667, 0.6667, 0.3637], ["C", 0.3333, 0.0, 0.3637], ["C", 0.1667, 0.1667, 0.3637], ["C", 0.3333, 0.5, 0.3637], ["C", 0.5, 0.8333, 0.3637], ["C", 0.5, 0.3333, 0.3637], ["C", 0.6667, 0.6667, 0.3637], ["C", 0.8333, 0.0, 0.3637], ["C", 0.6667, 0.1667, 0.3637], ["C", 0.8333, 0.5, 0.3637], ["C", 0.0, 0.8333, 0.3637], ["C", 0.0, 0.3333, 0.3637], ["H", 0.1667, 0.6667, 0.3404], ["H", 0.3333, 0.0, 0.3404], ["H", 0.1667, 0.1667, 0.3404], ["H", 0.3333, 0.5, 0.3404], ["H", 0.5, 0.8333, 0.3404], ["H", 0.5, 0.3333, 0.3404], ["H", 0.6667, 0.6667, 0.3404], ["H", 0.8333, 0.0, 0.3404], ["H", 0.6667, 0.1667, 0.3404], ["H", 0.8333, 0.5, 0.3404], ["H", 0.0, 0.8333, 0.3404], ["H", 0.0, 0.3333, 0.3404], ["Si", 0.9957, 0.4962, 0.0004], ["Si", 0.1667, 0.8299, 0.0013], ["Si", 0.9995, 0.9946, 0.9999], ["Si", 0.1695, 0.3376, 0.9992], ["Si", 0.3388, 0.6678, 0.0001], ["Si", 0.3296, 0.1587, 0.0002], ["Si", 0.5003, 0.4996, 0.9994], ["Si", 0.6681, 0.8378, 0.9997], ["Si", 0.4966, 0.9952, 0.0018], ["Si", 0.6664, 0.3299, 0.9997], ["Si", 0.8322, 0.6634, 0.9997], ["Si", 0.8365, 0.1656, 0.9995], ["C", 0.1668, 0.6628, 0.0132], ["C", 0.3314, 0.9966, 0.0151], ["C", 0.1658, 0.166, 0.0126], ["C", 0.3356, 0.5001, 0.0137], ["C", 0.5018, 0.8329, 0.0147], ["C", 0.4981, 0.3297, 0.0125], ["C", 0.6674, 0.6679, 0.0126], ["C", 0.8358, 0.9998, 0.0137], ["C", 0.667, 0.1639, 0.0131], ["C", 0.8304, 0.4975, 0.0141], ["C", 0.9988, 0.8289, 0.0137], ["C", 0.0008, 0.3327, 0.0135], ["Si", 0.1668, 0.6658, 0.0547], ["Si", 0.3329, 0.9996, 0.0556], ["Si", 0.1664, 0.1668, 0.0544], ["Si", 0.3336, 0.4999, 0.0548], ["Si", 0.5004, 0.8331, 0.0553], ["Si", 0.4996, 0.3328, 0.0544], ["Si", 0.6668, 0.667, 0.0544], ["Si", 0.8338, 0.0001, 0.0548], ["Si", 0.6671, 0.1665, 0.0547], ["Si", 0.8327, 0.4997, 0.055], ["Si", 0.9994, 0.8324, 0.0549], ["Si", 0.0002, 0.3332, 0.0547], ["C", 0.1667, 0.5, 0.0684], ["C", 0.3333, 0.8333, 0.0684], ["C", 0.1667, 1.0, 0.0684], ["C", 0.3333, 0.3333, 0.0684], ["C", 0.5, 0.6667, 0.0684], ["C", 0.5, 0.1667, 0.0684], ["C", 0.6667, 0.5, 0.0684], ["C", 0.8333, 0.8333, 0.0684], ["C", 0.6667, 1.0, 0.0684], ["C", 0.8333, 0.3333, 0.0684], ["C", 0.0, 0.6667, 0.0684], ["C", 0.0, 0.1667, 0.0684], ["Si", 0.1667, 0.5, 0.1097], ["Si", 0.3333, 0.8333, 0.1097], ["Si", 0.1667, 1.0, 0.1097], ["Si", 0.3333, 0.3333, 0.1097], ["Si", 0.5, 0.6667, 0.1097], ["Si", 0.5, 0.1667, 0.1097], ["Si", 0.6667, 0.5, 0.1097], ["Si", 0.8333, 0.8333, 0.1097], ["Si", 0.6667, 1.0, 0.1097], ["Si", 0.8333, 0.3333, 0.1097], ["Si", 0.0, 0.6667, 0.1097], ["Si", 0.0, 0.1667, 0.1097], ["C", 0.1667, 0.6667, 0.1234], ["C", 0.3333, 0.0, 0.1234], ["C", 0.1667, 0.1667, 0.1234], ["C", 0.3333, 0.5, 0.1234], ["C", 0.5, 0.8333, 0.1234], ["C", 0.5, 0.3333, 0.1234], ["C", 0.6667, 0.6667, 0.1234], ["C", 0.8333, 0.0, 0.1234], ["C", 0.6667, 0.1667, 0.1234], ["C", 0.8333, 0.5, 0.1234], ["C", 0.0, 0.8333, 0.1234], ["C", 0.0, 0.3333, 0.1234], ["Si", 0.1667, 0.6667, 0.1645], ["Si", 0.3333, 0.0, 0.1645], ["Si", 0.1667, 0.1667, 0.1645], ["Si", 0.3333, 0.5, 0.1645], ["Si", 0.5, 0.8333, 0.1645], ["Si", 0.5, 0.3333, 0.1645], ["Si", 0.6667, 0.6667, 0.1645], ["Si", 0.8333, 0.0, 0.1645], ["Si", 0.6667, 0.1667, 0.1645], ["Si", 0.8333, 0.5, 0.1645], ["Si", 0.0, 0.8333, 0.1645], ["Si", 0.0, 0.3333, 0.1645], ["C", 1.0, 0.5, 0.1781], ["C", 0.1667, 0.8333, 0.1781], ["C", 0.0, 0.0, 0.1781], ["C", 0.1667, 0.3333, 0.1781], ["C", 0.3333, 0.6667, 0.1781], ["C", 0.3333, 0.1667, 0.1781], ["C", 0.5, 0.5, 0.1781], ["C", 0.6667, 0.8333, 0.1781], ["C", 0.5, 1.0, 0.1781], ["C", 0.6667, 0.3333, 0.1781], ["C", 0.8333, 0.6667, 0.1781], ["C", 0.8333, 0.1667, 0.1781], ["Si", 1.0, 0.5, 0.2193], ["Si", 0.1667, 0.8333, 0.2193], ["Si", 0.0, 0.0, 0.2193], ["Si", 0.1667, 0.3333, 0.2193], ["Si", 0.3333, 0.6667, 0.2193], ["Si", 0.3333, 0.1667, 0.2193], ["Si", 0.5, 0.5, 0.2193], ["Si", 0.6667, 0.8333, 0.2193], ["Si", 0.5, 1.0, 0.2193], ["Si", 0.6667, 0.3333, 0.2193], ["Si", 0.8333, 0.6667, 0.2193], ["Si", 0.8333, 0.1667, 0.2193], ["C", 0.1667, 0.6667, 0.2331], ["C", 0.3333, 0.0, 0.2331], ["C", 0.1667, 0.1667, 0.2331], ["C", 0.3333, 0.5, 0.2331], ["C", 0.5, 0.8333, 0.2331], ["C", 0.5, 0.3333, 0.2331], ["C", 0.6667, 0.6667, 0.2331], ["C", 0.8333, 0.0, 0.2331], ["C", 0.6667, 0.1667, 0.2331], ["C", 0.8333, 0.5, 0.2331], ["C", 0.0, 0.8333, 0.2331], ["C", 0.0, 0.3333, 0.2331], ["H", 0.1667, 0.6667, 0.2564], ["H", 0.3333, 0.0, 0.2564], ["H", 0.1667, 0.1667, 0.2564], ["H", 0.3333, 0.5, 0.2564], ["H", 0.5, 0.8333, 0.2564], ["H", 0.5, 0.3333, 0.2564], ["H", 0.6667, 0.6667, 0.2564], ["H", 0.8333, 0.0, 0.2564], ["H", 0.6667, 0.1667, 0.2564], ["H", 0.8333, 0.5, 0.2564], ["H", 0.0, 0.8333, 0.2564], ["H", 0.0, 0.3333, 0.2564], ["O", 0.4145, 0.4874, 0.844], ["La", 0.5967, 0.6328, 0.6702], ["O", 0.849, 0.8782, 0.9066], ["O", 0.6026, 0.184, 0.8665], ["O", 0.479, 0.4845, 0.6303], ["O", 0.738, 0.7857, 0.7807], ["La", 0.219, 0.9039, 0.7402], ["La", 0.8075, 0.0329, 0.6666], ["O", 0.4897, 0.997, 0.6343], ["O", 0.2419, 0.8541, 0.9133], ["O", 0.0201, 0.9633, 0.8386], ["O", 0.2605, 0.4533, 0.7543], ["O", 0.3562, 0.3792, 0.6832], ["O", 0.4611, 0.1083, 0.9192], ["O", 0.6897, 0.4619, 0.9144], ["La", 0.187, 0.594, 0.9308], ["O", 0.8093, 0.7606, 0.6951], ["La", 0.0311, 0.1623, 0.9337], ["O", 0.7796, 0.2512, 0.6825], ["Al", 0.2801, 0.7594, 0.8039], ["O", 0.5038, 0.5024, 0.9638], ["Al", 0.0114, 0.4914, 0.8241], ["O", 0.4057, 0.9167, 0.8242], ["O", 0.9912, 0.9957, 0.6342], ["O", 0.9544, 0.7326, 0.7537], ["O", 0.6515, 0.8253, 0.8395], ["O", 0.8432, 0.1636, 0.9639], ["La", 0.8363, 0.5505, 0.7201], ["O", 0.8805, 0.1934, 0.8987], ["O", 0.8323, 0.652, 0.9631], ["O", 0.1815, 0.8374, 0.6305], ["La", 0.4285, 0.7037, 0.8596], ["Al", 0.3222, 0.3349, 0.6469], ["O", 0.3223, 0.1322, 0.9644], ["O", 0.0132, 0.465, 0.7294], ["La", 0.593, 0.226, 0.8179], ["O", 0.8315, 0.1245, 0.8159], ["Al", 0.8235, 0.5108, 0.6496], ["O", 0.8562, 0.1911, 0.631], ["O", 0.5692, 0.8593, 0.899], ["O", 0.3379, 0.1636, 0.8337], ["La", 0.8375, 0.9929, 0.864], ["La", 0.0047, 0.8142, 0.926], ["O", 0.1368, 0.9649, 0.7862], ["La", 0.3504, 0.0269, 0.8729], ["La", 0.5545, 0.2209, 0.6751], ["O", 0.9641, 0.5992, 0.6778], ["Al", 0.991, 0.2243, 0.795], ["O", 0.9652, 0.1485, 0.7599], ["O", 0.009, 0.2105, 0.6945], ["O", 0.5883, 0.1227, 0.7709], ["O", 0.6492, 0.3114, 0.7256], ["La", 0.655, 0.063, 0.9289], ["O", 0.3534, 0.6754, 0.9648], ["Al", 0.333, 0.9789, 0.9456], ["O", 0.6782, 0.4724, 0.6766], ["La", 0.214, 0.3271, 0.8654], ["O", 0.6612, 0.8229, 0.634], ["La", 0.0437, 0.8594, 0.6684], ["La", 0.6256, 0.9102, 0.7953], ["O", 0.2927, 0.8815, 0.6847], ["O", 0.1725, 0.3499, 0.9635], ["O", 0.2223, 0.1665, 0.9003], ["O", 0.0327, 0.4134, 0.7909], ["O", 0.3905, 0.6775, 0.8062], ["O", 0.7138, 0.973, 0.7156], ["O", 0.68, 0.3483, 0.631], ["Al", 0.331, 0.8446, 0.6499], ["O", 0.153, 0.2411, 0.8102], ["O", 0.0922, 0.9875, 0.7129], ["O", 0.4781, 0.984, 0.9662], ["O", 0.6759, 0.3362, 0.9637], ["O", 0.8286, 0.4435, 0.8303], ["La", 0.0448, 0.4176, 0.6714], ["O", 0.9986, 0.9802, 0.9643], ["La", 0.8685, 0.9024, 0.738], ["La", 0.454, 0.319, 0.9293], ["O", 0.3273, 0.6859, 0.6349], ["O", 0.6677, 0.8545, 0.9641], ["O", 0.1764, 0.8371, 0.9655], ["O", 0.1736, 0.3431, 0.6323], ["O", 0.3367, 0.186, 0.6336], ["La", 0.9261, 0.755, 0.8034], ["O", 0.1089, 0.6815, 0.8206], ["O", 0.3589, 0.1563, 0.7389], ["O", 0.828, 0.6627, 0.632], ["O", 0.3342, 0.5283, 0.9009], ["La", 0.83, 0.3821, 0.8803], ["O", 0.0686, 0.4395, 0.8554], ["O", 0.9765, 0.4922, 0.9649], ["O", 0.961, 0.5746, 0.9154], ["Al", 0.1391, 0.5194, 0.7585], ["La", 0.4054, 0.4679, 0.7947], ["La", 0.6053, 0.6972, 0.9282], ["O", 0.5509, 0.3648, 0.7818], ["Al", 0.8192, 0.4927, 0.9448], ["O", 0.2269, 0.7111, 0.7665], ["La", 0.8052, 0.2046, 0.7325], ["Al", 0.5297, 0.239, 0.7545], ["O", 0.9709, 0.4964, 0.63], ["La", 0.2023, 0.2469, 0.724], ["Al", 0.1688, 0.0813, 0.8157]]}, "structure_after_r2scan": {"lattice_angstrom": [[9.228, 5.328, 0.0], [-9.228, 5.328, 0.0], [0.0, 0.0, 45.921]], "sites_fractional": [["Si", 0.996, 0.4998, 0.5956], ["Si", 0.1672, 0.8338, 0.5951], ["Si", 0.9993, 0.0005, 0.5975], ["Si", 0.1632, 0.3346, 0.5964], ["Si", 0.3317, 0.6695, 0.5985], ["Si", 0.3333, 0.1686, 0.5974], ["Si", 0.4973, 0.499, 0.5947], ["Si", 0.6672, 0.8345, 0.5985], ["Si", 0.501, 0.0033, 0.5977], ["Si", 0.6672, 0.3349, 0.5957], ["Si", 0.8316, 0.6642, 0.5973], ["Si", 0.8321, 0.169, 0.596], ["C", 0.166, 0.6661, 0.583], ["C", 0.3343, 0.0031, 0.5833], ["C", 0.1661, 0.1678, 0.5837], ["C", 0.3309, 0.5028, 0.5833], ["C", 0.4999, 0.8348, 0.5846], ["C", 0.4989, 0.3328, 0.5826], ["C", 0.666, 0.6675, 0.5838], ["C", 0.8327, 0.0002, 0.5836], ["C", 0.6645, 0.1668, 0.5829], ["C", 0.8318, 0.5009, 0.5819], ["C", 0.9986, 0.833, 0.5837], ["C", 0.9994, 0.3348, 0.5826], ["Si", 0.1668, 0.6661, 0.5419], ["Si", 0.334, 0.0013, 0.5421], ["Si", 0.1665, 0.1666, 0.5423], ["Si", 0.3324, 0.5011, 0.542], ["Si", 0.5, 0.8335, 0.5427], ["Si", 0.4997, 0.3326, 0.5417], ["Si", 0.6669, 0.6671, 0.5422], ["Si", 0.833, 0.9996, 0.5423], ["Si", 0.6657, 0.1661, 0.5419], ["Si", 0.833, 0.5003, 0.5415], ["Si", 0.9993, 0.833, 0.5422], ["Si", 0.0001, 0.3335, 0.5417], ["C", 0.1667, 0.5, 0.5283], ["C", 0.3333, 0.8333, 0.5283], ["C", 0.1667, 1.0, 0.5283], ["C", 0.3333, 0.3333, 0.5283], ["C", 0.5, 0.6667, 0.5283], ["C", 0.5, 0.1667, 0.5283], ["C", 0.6667, 0.5, 0.5283], ["C", 0.8333, 0.8333, 0.5283], ["C", 0.6667, 1.0, 0.5283], ["C", 0.8333, 0.3333, 0.5283], ["C", 0.0, 0.6667, 0.5283], ["C", 0.0, 0.1667, 0.5283], ["Si", 0.1667, 0.5, 0.4871], ["Si", 0.3333, 0.8333, 0.4871], ["Si", 0.1667, 1.0, 0.4871], ["Si", 0.3333, 0.3333, 0.4871], ["Si", 0.5, 0.6667, 0.4871], ["Si", 0.5, 0.1667, 0.4871], ["Si", 0.6667, 0.5, 0.4871], ["Si", 0.8333, 0.8333, 0.4871], ["Si", 0.6667, 1.0, 0.4871], ["Si", 0.8333, 0.3333, 0.4871], ["Si", 0.0, 0.6667, 0.4871], ["Si", 0.0, 0.1667, 0.4871], ["C", 0.1667, 0.6667, 0.4734], ["C", 0.3333, 0.0, 0.4734], ["C", 0.1667, 0.1667, 0.4734], ["C", 0.3333, 0.5, 0.4734], ["C", 0.5, 0.8333, 0.4734], ["C", 0.5, 0.3333, 0.4734], ["C", 0.6667, 0.6667, 0.4734], ["C", 0.8333, 0.0, 0.4734], ["C", 0.6667, 0.1667, 0.4734], ["C", 0.8333, 0.5, 0.4734], ["C", 0.0, 0.8333, 0.4734], ["C", 0.0, 0.3333, 0.4734], ["Si", 0.1667, 0.6667, 0.4323], ["Si", 0.3333, 0.0, 0.4323], ["Si", 0.1667, 0.1667, 0.4323], ["Si", 0.3333, 0.5, 0.4323], ["Si", 0.5, 0.8333, 0.4323], ["Si", 0.5, 0.3333, 0.4323], ["Si", 0.6667, 0.6667, 0.4323], ["Si", 0.8333, 0.0, 0.4323], ["Si", 0.6667, 0.1667, 0.4323], ["Si", 0.8333, 0.5, 0.4323], ["Si", 0.0, 0.8333, 0.4323], ["Si", 0.0, 0.3333, 0.4323], ["C", 1.0, 0.5, 0.4187], ["C", 0.1667, 0.8333, 0.4187], ["C", 0.0, 0.0, 0.4187], ["C", 0.1667, 0.3333, 0.4187], ["C", 0.3333, 0.6667, 0.4187], ["C", 0.3333, 0.1667, 0.4187], ["C", 0.5, 0.5, 0.4187], ["C", 0.6667, 0.8333, 0.4187], ["C", 0.5, 1.0, 0.4187], ["C", 0.6667, 0.3333, 0.4187], ["C", 0.8333, 0.6667, 0.4187], ["C", 0.8333, 0.1667, 0.4187], ["Si", 1.0, 0.5, 0.3774], ["Si", 0.1667, 0.8333, 0.3774], ["Si", 0.0, 0.0, 0.3774], ["Si", 0.1667, 0.3333, 0.3774], ["Si", 0.3333, 0.6667, 0.3774], ["Si", 0.3333, 0.1667, 0.3774], ["Si", 0.5, 0.5, 0.3774], ["Si", 0.6667, 0.8333, 0.3774], ["Si", 0.5, 1.0, 0.3774], ["Si", 0.6667, 0.3333, 0.3774], ["Si", 0.8333, 0.6667, 0.3774], ["Si", 0.8333, 0.1667, 0.3774], ["C", 0.1667, 0.6667, 0.3637], ["C", 0.3333, 0.0, 0.3637], ["C", 0.1667, 0.1667, 0.3637], ["C", 0.3333, 0.5, 0.3637], ["C", 0.5, 0.8333, 0.3637], ["C", 0.5, 0.3333, 0.3637], ["C", 0.6667, 0.6667, 0.3637], ["C", 0.8333, 0.0, 0.3637], ["C", 0.6667, 0.1667, 0.3637], ["C", 0.8333, 0.5, 0.3637], ["C", 0.0, 0.8333, 0.3637], ["C", 0.0, 0.3333, 0.3637], ["H", 0.1667, 0.6667, 0.3404], ["H", 0.3333, 0.0, 0.3404], ["H", 0.1667, 0.1667, 0.3404], ["H", 0.3333, 0.5, 0.3404], ["H", 0.5, 0.8333, 0.3404], ["H", 0.5, 0.3333, 0.3404], ["H", 0.6667, 0.6667, 0.3404], ["H", 0.8333, 0.0, 0.3404], ["H", 0.6667, 0.1667, 0.3404], ["H", 0.8333, 0.5, 0.3404], ["H", 0.0, 0.8333, 0.3404], ["H", 0.0, 0.3333, 0.3404], ["Si", 0.9972, 0.498, 0.0008], ["Si", 0.1682, 0.8317, 0.0014], ["Si", 0.0003, 0.9948, 0.9998], ["Si", 0.1693, 0.338, 0.9988], ["Si", 0.3372, 0.6681, 0.0004], ["Si", 0.331, 0.1599, 0.9998], ["Si", 0.5005, 0.5003, 0.9991], ["Si", 0.6681, 0.8371, 0.9994], ["Si", 0.4976, 0.9957, 0.0019], ["Si", 0.668, 0.3309, 0.9994], ["Si", 0.834, 0.6645, 0.0005], ["Si", 0.8384, 0.1659, 0.9995], ["C", 0.1671, 0.6644, 0.0137], ["C", 0.333, 0.9982, 0.0151], ["C", 0.1669, 0.1669, 0.0123], ["C", 0.3354, 0.5003, 0.0135], ["C", 0.5019, 0.8328, 0.0145], ["C", 0.4994, 0.3306, 0.0122], ["C", 0.6678, 0.6678, 0.0126], ["C", 0.8359, 0.9992, 0.0136], ["C", 0.6683, 0.1647, 0.0128], ["C", 0.831, 0.4977, 0.0143], ["C", 0.0004, 0.8302, 0.014], ["C", 0.0017, 0.3336, 0.0135], ["Si", 0.1667, 0.6661, 0.0548], ["Si", 0.3331, 0.9998, 0.0554], ["Si", 0.1666, 0.167, 0.0542], ["Si", 0.3335, 0.4998, 0.0546], ["Si", 0.5004, 0.833, 0.0551], ["Si", 0.4997, 0.3327, 0.0542], ["Si", 0.6668, 0.6671, 0.0543], ["Si", 0.8337, 0.9998, 0.0546], ["Si", 0.6673, 0.1665, 0.0545], ["Si", 0.8326, 0.4994, 0.055], ["Si", 0.9997, 0.8326, 0.055], ["Si", 0.0004, 0.3332, 0.0546], ["C", 0.1667, 0.5, 0.0684], ["C", 0.3333, 0.8333, 0.0684], ["C", 0.1667, 1.0, 0.0684], ["C", 0.3333, 0.3333, 0.0684], ["C", 0.5, 0.6667, 0.0684], ["C", 0.5, 0.1667, 0.0684], ["C", 0.6667, 0.5, 0.0684], ["C", 0.8333, 0.8333, 0.0684], ["C", 0.6667, 1.0, 0.0684], ["C", 0.8333, 0.3333, 0.0684], ["C", 0.0, 0.6667, 0.0684], ["C", 0.0, 0.1667, 0.0684], ["Si", 0.1667, 0.5, 0.1097], ["Si", 0.3333, 0.8333, 0.1097], ["Si", 0.1667, 1.0, 0.1097], ["Si", 0.3333, 0.3333, 0.1097], ["Si", 0.5, 0.6667, 0.1097], ["Si", 0.5, 0.1667, 0.1097], ["Si", 0.6667, 0.5, 0.1097], ["Si", 0.8333, 0.8333, 0.1097], ["Si", 0.6667, 1.0, 0.1097], ["Si", 0.8333, 0.3333, 0.1097], ["Si", 0.0, 0.6667, 0.1097], ["Si", 0.0, 0.1667, 0.1097], ["C", 0.1667, 0.6667, 0.1234], ["C", 0.3333, 0.0, 0.1234], ["C", 0.1667, 0.1667, 0.1234], ["C", 0.3333, 0.5, 0.1234], ["C", 0.5, 0.8333, 0.1234], ["C", 0.5, 0.3333, 0.1234], ["C", 0.6667, 0.6667, 0.1234], ["C", 0.8333, 0.0, 0.1234], ["C", 0.6667, 0.1667, 0.1234], ["C", 0.8333, 0.5, 0.1234], ["C", 0.0, 0.8333, 0.1234], ["C", 0.0, 0.3333, 0.1234], ["Si", 0.1667, 0.6667, 0.1645], ["Si", 0.3333, 0.0, 0.1645], ["Si", 0.1667, 0.1667, 0.1645], ["Si", 0.3333, 0.5, 0.1645], ["Si", 0.5, 0.8333, 0.1645], ["Si", 0.5, 0.3333, 0.1645], ["Si", 0.6667, 0.6667, 0.1645], ["Si", 0.8333, 0.0, 0.1645], ["Si", 0.6667, 0.1667, 0.1645], ["Si", 0.8333, 0.5, 0.1645], ["Si", 0.0, 0.8333, 0.1645], ["Si", 0.0, 0.3333, 0.1645], ["C", 1.0, 0.5, 0.1781], ["C", 0.1667, 0.8333, 0.1781], ["C", 0.0, 0.0, 0.1781], ["C", 0.1667, 0.3333, 0.1781], ["C", 0.3333, 0.6667, 0.1781], ["C", 0.3333, 0.1667, 0.1781], ["C", 0.5, 0.5, 0.1781], ["C", 0.6667, 0.8333, 0.1781], ["C", 0.5, 1.0, 0.1781], ["C", 0.6667, 0.3333, 0.1781], ["C", 0.8333, 0.6667, 0.1781], ["C", 0.8333, 0.1667, 0.1781], ["Si", 1.0, 0.5, 0.2193], ["Si", 0.1667, 0.8333, 0.2193], ["Si", 0.0, 0.0, 0.2193], ["Si", 0.1667, 0.3333, 0.2193], ["Si", 0.3333, 0.6667, 0.2193], ["Si", 0.3333, 0.1667, 0.2193], ["Si", 0.5, 0.5, 0.2193], ["Si", 0.6667, 0.8333, 0.2193], ["Si", 0.5, 1.0, 0.2193], ["Si", 0.6667, 0.3333, 0.2193], ["Si", 0.8333, 0.6667, 0.2193], ["Si", 0.8333, 0.1667, 0.2193], ["C", 0.1667, 0.6667, 0.2331], ["C", 0.3333, 0.0, 0.2331], ["C", 0.1667, 0.1667, 0.2331], ["C", 0.3333, 0.5, 0.2331], ["C", 0.5, 0.8333, 0.2331], ["C", 0.5, 0.3333, 0.2331], ["C", 0.6667, 0.6667, 0.2331], ["C", 0.8333, 0.0, 0.2331], ["C", 0.6667, 0.1667, 0.2331], ["C", 0.8333, 0.5, 0.2331], ["C", 0.0, 0.8333, 0.2331], ["C", 0.0, 0.3333, 0.2331], ["H", 0.1667, 0.6667, 0.2564], ["H", 0.3333, 0.0, 0.2564], ["H", 0.1667, 0.1667, 0.2564], ["H", 0.3333, 0.5, 0.2564], ["H", 0.5, 0.8333, 0.2564], ["H", 0.5, 0.3333, 0.2564], ["H", 0.6667, 0.6667, 0.2564], ["H", 0.8333, 0.0, 0.2564], ["H", 0.6667, 0.1667, 0.2564], ["H", 0.8333, 0.5, 0.2564], ["H", 0.0, 0.8333, 0.2564], ["H", 0.0, 0.3333, 0.2564], ["O", 0.4469, 0.5149, 0.8384], ["La", 0.6071, 0.6382, 0.6682], ["O", 0.8876, 0.9069, 0.9067], ["O", 0.5983, 0.2236, 0.8659], ["O", 0.4774, 0.4834, 0.6302], ["O", 0.7035, 0.7628, 0.7767], ["La", 0.2202, 0.9059, 0.7377], ["La", 0.85, 0.0497, 0.6649], ["O", 0.4898, 0.0005, 0.6342], ["O", 0.2447, 0.8624, 0.9127], ["O", 0.0228, 0.9468, 0.8364], ["O", 0.2789, 0.4691, 0.7542], ["O", 0.3566, 0.3884, 0.6831], ["O", 0.4709, 0.1092, 0.9191], ["O", 0.6971, 0.5037, 0.9168], ["La", 0.1875, 0.5714, 0.9311], ["O", 0.8127, 0.7649, 0.6955], ["La", 0.0362, 0.1552, 0.9324], ["O", 0.8264, 0.3342, 0.6788], ["Al", 0.2978, 0.7879, 0.8041], ["O", 0.5024, 0.5029, 0.9635], ["Al", 0.0241, 0.5084, 0.823], ["O", 0.4166, 0.9405, 0.8265], ["O", 0.0001, 0.9968, 0.6333], ["O", 0.9552, 0.7366, 0.7533], ["O", 0.6754, 0.8441, 0.8367], ["O", 0.8489, 0.1635, 0.9639], ["La", 0.8395, 0.5502, 0.7192], ["O", 0.8829, 0.1982, 0.8986], ["O", 0.8378, 0.6547, 0.9641], ["O", 0.1847, 0.8381, 0.6305], ["La", 0.4536, 0.7245, 0.8584], ["Al", 0.3234, 0.3359, 0.6469], ["O", 0.3265, 0.1353, 0.9638], ["O", 0.0388, 0.4921, 0.7293], ["La", 0.5869, 0.2426, 0.817], ["O", 0.8209, 0.1561, 0.821], ["Al", 0.8285, 0.4913, 0.6524], ["O", 0.8316, 0.177, 0.6309], ["O", 0.6058, 0.871, 0.8964], ["O", 0.3323, 0.1742, 0.8332], ["La", 0.8537, 0.004, 0.8637], ["La", 0.0091, 0.8046, 0.9266], ["O", 0.1481, 0.9819, 0.7829], ["La", 0.3506, 0.0407, 0.873], ["La", 0.5639, 0.22, 0.6748], ["O", 0.9775, 0.6192, 0.6784], ["Al", 0.9775, 0.2336, 0.7985], ["O", 0.9174, 0.1253, 0.7665], ["O", 0.0311, 0.2449, 0.6968], ["O", 0.5746, 0.1157, 0.7722], ["O", 0.6677, 0.3033, 0.7253], ["La", 0.6614, 0.0561, 0.9301], ["O", 0.3444, 0.6746, 0.9649], ["Al", 0.3377, 0.9811, 0.9454], ["O", 0.676, 0.4714, 0.6777], ["La", 0.2479, 0.3475, 0.8604], ["O", 0.6724, 0.8317, 0.6343], ["La", 0.0453, 0.8573, 0.6678], ["La", 0.6458, 0.9449, 0.7946], ["O", 0.2957, 0.878, 0.6848], ["O", 0.1706, 0.3504, 0.9628], ["O", 0.2421, 0.1882, 0.8976], ["O", 0.0409, 0.4252, 0.79], ["O", 0.4128, 0.7134, 0.8051], ["O", 0.7382, 0.0008, 0.7109], ["O", 0.6774, 0.3448, 0.6311], ["Al", 0.3348, 0.8477, 0.6495], ["O", 0.1235, 0.2256, 0.8138], ["O", 0.0903, 0.0009, 0.712], ["O", 0.4805, 0.9848, 0.9663], ["O", 0.6795, 0.3386, 0.9631], ["O", 0.8441, 0.475, 0.8277], ["La", 0.087, 0.4643, 0.6734], ["O", 0.0015, 0.98, 0.9643], ["La", 0.8654, 0.9018, 0.7383], ["La", 0.4645, 0.3218, 0.929], ["O", 0.3272, 0.6851, 0.6353], ["O", 0.6666, 0.8506, 0.9637], ["O", 0.1804, 0.8422, 0.9656], ["O", 0.1712, 0.3393, 0.6328], ["O", 0.3378, 0.1866, 0.6341], ["La", 0.9372, 0.7536, 0.8034], ["O", 0.125, 0.6987, 0.8202], ["O", 0.3799, 0.154, 0.7297], ["O", 0.8289, 0.6503, 0.6333], ["O", 0.3635, 0.5461, 0.8991], ["La", 0.8408, 0.3821, 0.8775], ["O", 0.0772, 0.4472, 0.8535], ["O", 0.9807, 0.498, 0.9653], ["O", 0.958, 0.5556, 0.9148], ["Al", 0.1589, 0.5374, 0.7592], ["La", 0.4777, 0.5441, 0.7888], ["La", 0.6213, 0.6932, 0.9274], ["O", 0.5438, 0.3644, 0.776], ["Al", 0.8225, 0.4957, 0.9451], ["O", 0.2409, 0.7292, 0.7668], ["La", 0.8415, 0.229, 0.7295], ["Al", 0.5339, 0.2322, 0.7516], ["O", 0.9799, 0.4963, 0.6309], ["La", 0.2269, 0.2596, 0.7239], ["Al", 0.1648, 0.0832, 0.8144]]}, "definitions": "The barrier for holes is the channel's valence edge less the insulator's, and that for electrons is the insulator's conduction edge less the channel's. By our own rule, the glass's valence edge passes over one filled level for every 20 anions, which in oxides usually puts it 0.2 to 0.7 eV under the highest, and with nitrogen can put it further. Its conduction edge passes over up to as many empty levels that are spread over fewer than ten atoms.", "run_times": ["r²SCAN and HSE06 on the channel's crystal (8 atoms): 8 s on 16 vCPUs (Intel Xeon).", "melt, quench and vibrations of the glass with PET-MAD, 6 runs (100 atoms): 1,392 to 1,941 s each on 4 vCPUs (AMD EPYC).", "r²SCAN relaxation of the glass in the DFT code, 6 runs (100 atoms): 110 to 1,092 s each on 16 vCPUs (AMD EPYC, Intel Xeon).", "levels of the glass in the DFT code, once with HSE06 and twice with dielectric-dependent PBE0, 6 runs (100 atoms): 223 to 820 s each on 16 vCPUs (AMD EPYC, Intel Xeon).", "melt and quench of the insulator on the channel with PET-MAD, 10 runs (270 atoms): 967 to 1,431 s each on 16 vCPUs (AMD EPYC).", "r²SCAN relaxation of the stack in the DFT code, 10 runs (366 atoms): 293 to 808 s each on 16 vCPUs (AMD EPYC, Intel Xeon)."]}